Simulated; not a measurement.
{"formula": "LaRhIrP2", "space_group": "P4/nmm", "property": "relaxed structure and formation energy", "method": {"name": "r²SCAN", "program": "dft", "known_error": "On compounds other than oxides and halides in our tests, it missed measured formation enthalpies by 0.06 eV per atom and volumes by 1.6% on average. Its competing phases and elements may have used any of our builds. Put on one zero, their energies agreed within 0.13 meV per atom in nine of ten, but about one magnetic run in fifty ended in another state."}, "notes": ["A learned potential took the relaxation's first steps, and DFT finished it. No distortion of lower symmetry was looked for, except any that an order of spins or orbitals brings, so the crystal may be unstable against one.", "The values with spin–orbit coupling rest on a further run, with no atom moved. All the others leave it out.", "The hull is built from a list of measured and predicted phases of these elements, in the same method. Most of those were relaxed by a learned potential and then loosely by DFT, which in a few left the potential's cell as it was.", "In our tests the cohesive energies of 22 transition metals missed by 0.4 eV per atom on average, and a compound carries its elements' errors in proportion.", "The states at the Fermi level are averaged over about 0.1 eV.", "A label such as P1 counts that element's sites, in the structure's order.", "The formation energy is relative to double hcp La, fcc Rh, fcc Ir and black P (measured enthalpies usually start from red P or else from white P, which lies higher).", "Our list of phases has no other structure of this formula, so none was compared."], "structure": {"origin_choice": 2, "cell": {"a": 4.226, "c": 9.559}, "sites": [["La", "2c", 0.25, 0.25, 0.2569], ["Rh", "2a", 0.75, 0.25, 0], ["Ir", "2c", 0.25, 0.25, 0.6099], ["P", "2b", 0.75, 0.25, 0.5], ["P", "2c", 0.25, 0.25, 0.8627]], "relaxed_in": "r²SCAN", "before_relaxation": {"source": "a calculated one from the Open Quantum Materials Database", "space_group": "P4/nmm", "origin_choice": 2, "cell": {"a": 4.237, "c": 9.597}, "sites": [["La", "2c", 0.25, 0.25, 0.2571], ["Rh", "2a", 0.75, 0.25, 0], ["Ir", "2c", 0.25, 0.25, 0.6109], ["P", "2b", 0.75, 0.25, 0.5], ["P", "2c", 0.25, 0.25, 0.8623]]}}, "values": {"formation_energy_eV_per_atom": -1.212, "energy_above_hull_meV_per_atom": 0, "cohesive_energy_eV_per_atom": 5.87, "band_gap_eV": 0.0, "states_at_fermi_level_per_eV_per_atom": 0.49, "unenhanced_sommerfeld_coefficient_mJ_per_K2_per_mol_of_atoms": 1.16, "density_g_per_cm3": 9.65, "volume_Å3_per_atom": 17.08, "magnetic_order": "none", "formation_energy_with_spin_orbit_eV_per_atom": -1.208, "band_gap_with_spin_orbit_eV": 0.0, "states_at_fermi_level_with_spin_orbit_per_eV_per_atom": 0.51, "dimensions_of_bonding": 3, "is_polar": false, "nearest_neighbours_Å": {"Ir–P": 2.36, "Rh–P": 2.49, "La–P": 3.14}, "neighbours": {"La": "8 P (4 at 3.14 and 4 at 3.20 Å), 4 Rh at 3.24 Å and 5 Ir (4 at 3.25 and 1 at 3.37 Å) [1 more P at 3.77 Å]", "Rh": "4 P at 2.49 Å, 4 Rh at 2.99 Å and 4 La at 3.24 Å [RhP₄ tetrahedron, angles 106 to 116°]", "Ir": "5 P (4 at 2.36 and 1 at 2.42 Å) and 5 La (4 at 3.25 and 1 at 3.37 Å) [distorted IrP₅ square pyramid]", "P1": "4 Ir at 2.36 Å and 4 La at 3.14 Å", "P2": "1 Ir at 2.42 Å, 4 Rh at 2.49 Å and 4 La at 3.20 Å"}, "shortest_distances_of_other_pairs_Å": {"Ir–Ir": 3.65}, "lowest_mixture_of_other_formulas": [{"formula": "La2RhIr3P4", "space_group": "P-4m2", "share_of_atoms": 0.667, "formation_energy_eV_per_atom": -1.173, "structure_is_from": "Alexandria"}, {"formula": "Rh2P", "space_group": "Fm-3m", "share_of_atoms": 0.2, "formation_energy_eV_per_atom": -0.844, "structure_is_from": "the Materials Project"}, {"formula": "LaP", "space_group": "Fm-3m", "share_of_atoms": 0.133, "formation_energy_eV_per_atom": -1.823, "structure_is_from": "the Materials Project"}], "energy_above_that_mixture_meV_per_atom": -18}, "notes_on_the_results": {"notes": ["Through its 8 P, La shares faces with 4 La and 5 Ir, edges with 4 La and 4 Rh, and corners with 4 La, 8 Rh and 4 Ir. Through its 4 P, Rh shares edges with 4 La and 4 Rh, and corners with 8 La, 4 Rh (Rh–P–Rh 116°) and 4 Ir. Through its 5 P, Ir shares faces with 5 La, edges with 4 Ir, and corners with 4 La, 4 Rh and 4 Ir (Ir–P–Ir 127°).", "The relaxed crystal is itself among the listed phases, one from OQMD.", "No lower state came from starting with parallel or opposed spins. The first, coarse run had moments, which died in the relaxation."]}, "run_times": {"relaxation_and_ground_state": ["The learned potential PET-MAD, first guess at the structure, which DFT may not use (10 atoms): 16 s on 4 vCPUs (AMD EPYC).", "r²SCAN single point, 10 runs: from 8 s (10 atoms, 196 k-points, light settings) to 47 s (20 atoms, 98 k-points, spin-polarised, light settings) on 4 vCPUs (AMD EPYC), summing to 2.9 min.", "r²SCAN single point, 2 runs (20 atoms, spin-polarised, light settings): 14 s (100 k-points) and 17 s (108 k-points) on 16 vCPUs (AMD EPYC).", "r²SCAN relaxation, 2 runs (10 atoms, 256 k-points, spin-polarised, 5 steps): 14 to 17 s each on 16 vCPUs (AMD EPYC).", "r²SCAN single point with band energies (10 atoms, 256 k-points, bands at 144 k-points): 8 s on 16 vCPUs (AMD EPYC).", "r²SCAN single point with density of states (10 atoms, 147 k-points, 1,176-point k-mesh for the density of states): 14 s on 4 vCPUs (AMD EPYC).", "r²SCAN+SOC single point with density of states (10 atoms, 147 k-points, 1,176-point k-mesh for the density of states): 28 s on 16 vCPUs (AMD EPYC).", "Together these used 40 vCPU-minutes."]}}